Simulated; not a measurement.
{"formula": "C9H9NO5S", "space_group": "P-1", "property": "effective masses", "method": {"name": "r²SCAN+rVV10 without spin–orbit coupling or phonons, as the bare bands' conductivity masses, averaged over each edge's carriers at 300 K", "program": "The DFT code and BoltzTraP2 26.3.1"}, "notes": ["A carrier's mass is the harmonic mean over directions.", "The distance to the next band is the least at one k-point, among the states within 0.1 eV of the edge.", "A density-of-states mass gives the effective density of states at 300 K, and can lie under the conductivity mass where a band isn't parabolic.", "Values are capped at 50 mₑ. A heavier mass is only rough, and the interpolation's noise can make it far too light.", "Coordinates of k are in the reciprocal axes of the conventional cell.", "The remaining notes are on the crystal's structure and ground state.", "In a crystal of molecules, the gap in r²SCAN+rVV10 was typically 35 to 45% narrower than by G₀W₀ in our tests."], "caution": "Some of these results are doubtful; see the notes after them.", "structure": {"cell": {"a": 7.374, "b": 8.368, "c": 8.37, "alpha": 113.36, "beta": 96.08, "gamma": 97.83}, "sites": [["C", "2i", 0.0634, 0.1808, 0.2728], ["C", "2i", 0.1419, 0.145, 0.411], ["C", "2i", 0.201, 0.4851, 0.4249], ["C", "2i", 0.2281, 0.657, 0.43], ["C", "2i", 0.2509, 0.2814, 0.5582], ["C", "2i", 0.2847, 0.4558, 0.569], ["C", "2i", 0.3397, 0.7955, 0.5735], ["C", "2i", 0.3987, 0.6008, 0.7145], ["C", "2i", 0.4256, 0.767, 0.7157], ["H", "2i", 0.0278, 0.9201, 0.8439], ["H", "2i", 0.0311, 0.363, 0.1771], ["H", "2i", 0.1139, 0.0098, 0.3982], ["H", "2i", 0.2227, 0.2541, 0.9434], ["H", "2i", 0.3134, 0.2574, 0.6677], ["H", "2i", 0.3802, 0.1569, 0.88], ["H", "2i", 0.3617, 0.9269, 0.5757], ["H", "2i", 0.4647, 0.5771, 0.8229], ["H", "2i", 0.5154, 0.8777, 0.826], ["O", "2i", 0.1063, 0.7404, 0.0369], ["O", "2i", 0.1314, 0.6829, 0.2952], ["O", "2i", 0.2578, 0.1395, 0.9101], ["O", "2i", 0.2804, 0.5137, 0.0463], ["O", "2i", 0.4095, 0.8266, 0.2254], ["N", "2i", 0.0934, 0.3449, 0.2833], ["S", "2i", 0.2439, 0.6903, 0.1347]], "relaxed_in": "r²SCAN+rVV10", "starting_structure": "a measured one from the Crystallography Open Database"}, "values": {"electron_mass_mₑ": 7.5, "electron_masses_by_direction_mₑ": {"along a": 2.8, "at 13° from [011]": 25, "at 4° from [01−1]": "over 50"}, "electron_density_of_states_mass_mₑ": 8.8, "effective_density_of_conduction_states_at_300_K_per_cm3": 6.6e+20, "conduction_bottom_at": "zone-boundary point k = (0.5, −0.5, 0)", "distance_to_the_next_conduction_band_eV": 0.36, "hole_mass_mₑ": 19, "hole_masses_by_direction_mₑ": {"along c": 8.3, "at 2° from the normal to the bc plane": 43, "at 10° from the normal to the ac plane": "over 50"}, "hole_density_of_states_mass_mₑ": 14, "effective_density_of_valence_states_at_300_K_per_cm3": 1.3e+21, "valence_top_at": "zone-boundary point k = (0, 0.5, 0)", "distance_to_the_next_valence_band_eV": 0.05}, "ground_state": {"method": "r²SCAN+rVV10", "program": "dft", "energy_above_hull_meV_per_atom": 201, "magnetic_order": "none"}, "notes_on_the_results": {"notes": ["Electrons, whose edge lies at the zone-boundary point k = (0.5, −0.5, 0): 2.80 mₑ along a, 25.2 at 13° from [011] and 240 at 4° from [01−1], with a harmonic mean of 7.47. Their density-of-states mass, with all bands and valleys, is 8.82 mₑ. At the edge's own wavevector, the next band lies 0.62 eV higher. Among the states within 0.1 eV of the edge, that vertical distance falls to about 0.36 eV.", "Holes, whose edge lies at the zone-boundary point k = (0, 0.5, 0): 8.29 mₑ along c, 42.8 at 2° from the normal to the bc plane and 99 at 10° from the normal to the ac plane, with a harmonic mean of 19.5. Their density-of-states mass, with all bands and valleys, is 13.7 mₑ. At the edge's own wavevector, the next band lies 0.11 eV lower. Among the states within 0.1 eV of the edge, that vertical distance falls to about 0.05 eV.", "HSE06 puts the valence top at zone-boundary point k = (0.5, −0.5, 0), so the holes' masses may differ from these.", "The remaining notes are on the crystal's structure and ground state.", "Its volume ends 6% smaller than in the measured structure from which it began. The calculation leaves out thermal and zero-point expansion."], "on_the_method": {"known_error": "We have no test on crystals of molecules or on bands as narrow as its electrons' and holes', whose masses depend strongly on the functional, and whose real carriers often hop as small polarons."}}, "run_times": {"this_property": ["r²SCAN+rVV10 single point with band energies, 5 runs (50 atoms, 3×3×3 k-mesh): from 15 s (bands at 62 k-points) to 38 s (bands at 320 k-points) on 16 vCPUs (AMD EPYC), summing to 2.0 min.", "BoltzTraP2, band interpolation and Boltzmann transport (50 atoms, 5 bands, 590 irreducible k-points): 6 s on 4 vCPUs (AMD EPYC).", "Together these used 32 vCPU-minutes."]}}